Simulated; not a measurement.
{"formula": "SrMgAgSn2", "space_group": "I-4m2", "property": "plasma frequency and Fermi velocity", "method": {"name": "r²SCAN", "program": "The DFT code and BoltzTraP2 26.3.1", "known_error": "In our tests on 28 metals, its plasma frequencies missed the measured ones by 13% in the median and were mostly too high, most of all in the magnets Fe and FeSn, at 1.7 and 2.6 times the measured."}, "notes": ["BoltzTraP2 interpolated the bands from 153 irreducible k-points. The sums over the Fermi surface are at 300 K, without spin–orbit coupling. The plasma frequency is Drude's, unscreened. All electrons are taken to have one mean free path λ, which isn't calculated. Correlations that make electrons heavier are left out."], "structure": {"cell": {"a": 4.648, "c": 12.288}, "sites": [["Sr", "2a", 0, 0, 0], ["Mg", "2c", 0, 0.5, 0.25], ["Ag", "2d", 0, 0.5, 0.75], ["Sn", "4e", 0, 0, 0.3848]], "relaxed_in": "r²SCAN", "starting_structure": "a calculated one from the Open Quantum Materials Database"}, "values": {"plasma_frequency_eV": 4.18, "rms_fermi_velocity_1e5_m_per_s": 8.99, "resistivity_times_mean_free_path_1e-16_ohm_m2": 25.7, "lowest_plasma_frequency_eV": 3.45, "highest_plasma_frequency_eV": 4.5, "resistivity_times_mean_free_path_along_best_axis_1e-16_ohm_m2": 22.8, "resistivity_times_mean_free_path_along_worst_axis_1e-16_ohm_m2": 34.7}, "ground_state": {"method": "r²SCAN", "program": "dft", "energy_above_hull_meV_per_atom": 0, "magnetic_order": "none"}, "notes_on_the_results": {"notes": ["The plasma frequency is 4.50 eV in the ab plane and 3.45 along c, with a root mean square of 4.18. On their own k-mesh, these sums have 0.22 states per eV and atom at the Fermi level.", "The resistivity times λ is 22.8 × 10⁻¹⁶ Ω m² in the ab plane and 34.7 along c, with a harmonic mean of 25.7."]}, "run_times": {"this_property": ["r²SCAN single point with band energies, 3 runs (5 atoms, 400 k-points): from 17 s (bands at 65 k-points) to 38 s (bands at 320 k-points) on 4 vCPUs (AMD EPYC), summing to 80 s.", "BoltzTraP2, band interpolation and Boltzmann transport, 2 runs (5 atoms, 3 bands): 8 s (65 irreducible k-points) and 9 s (153 irreducible k-points) on 4 vCPUs (AMD EPYC).", "Together these used 6.5 vCPU-minutes."]}}